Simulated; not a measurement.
{"formula": "LaInAl", "space_group": "Pnma", "property": "orbital make-up of the electronic states", "method": {"name": "r²SCAN, with Löwdin's projections of the states", "program": "our DFT code", "known_error": "In our tests on 61 crystals, our DFT code and VASP agreed within 0.05 eV on a centre and 1 point on a share nine times in ten, but another choice of orbitals often changes a share by 10 to 60% of itself, and typically moves a centre by 0.1 eV, or by 0.3 for an early metal's d and 0.7 for a metal's p."}, "notes": ["Our DFT code projects the states on free atoms' orbitals, made orthogonal by Löwdin's method, and our own script averages over energy, so counts and shares are approximate.", "A shell's centre is the mean energy of the middle 80% of its filled states, over all its element's atoms, and its marks are the means around their 10% and 90% points. Its count includes its share of the bonds, so a formally empty shell has one too.", "Energies are from the Fermi level, and states are counted down to −12 eV, or −17 for La 5d, In 5s, In 5p and Al 3p. A shell may have gaps between its marks, so its centre is a mean and needn't be a level. Weight in a distant band can pull a mark far out, and the centre too.", "Densities of states are of both spins, and are converged to about 5%, except beside narrow peaks and in dips. Those at the Fermi level are averaged over about 0.1 eV, so beside a steep edge they take in its tail.", "The rest of the states lies in shells that aren't named, such as most elements' outer s, or in no orbital, as between the atoms. Most metals' empty p shells aren't projected on, so their neighbours' counts and shares take in part of that weight.", "The d shell of La is wide enough to take in part of the neighbours' states, so its weight in the filled states and at the Fermi level can be too high.", "The f shell of La is empty in the free atom, so its count is mixed in from other states, and its weight in the filled states and at the Fermi level depends much on the projection.", "These states are calculated without spin–orbit coupling, which would split In 5p."], "caution": "The crystal's structure or ground state is in some doubt; see the notes after the results.", "values": {"filled_shells": {"La 5d": {"electrons_per_atom": 2.2, "centre_eV": -1.77, "lower_mark_eV": -5.6, "upper_mark_eV": -0.2}, "La 4f": {"electrons_per_atom": 0.1, "centre_eV": -1.4, "lower_mark_eV": -4.0, "upper_mark_eV": -0.2}, "In 5s": {"electrons_per_atom": 1.0, "centre_eV": -5.94, "lower_mark_eV": -7.8, "upper_mark_eV": -2.7}, "In 5p": {"electrons_per_atom": 2.1, "centre_eV": -2.46, "lower_mark_eV": -5.8, "upper_mark_eV": -0.7}, "Al 3p": {"electrons_per_atom": 2.0, "centre_eV": -2.41, "lower_mark_eV": -6.3, "upper_mark_eV": -0.7}}, "states_at_the_fermi_level_per_eV_per_atom": 0.46, "mean_states_per_eV_per_atom_in_ranges_from_the_fermi_level": {"−1.5 to 0 eV": 0.64, "−0.3 to 0 eV": 0.67, "0 to 0.3 eV": 0.47, "0 to 1.5 eV": 0.64}, "shares_at_the_fermi_level_percent": {"La 5d": 56, "In 5p": 15, "Al 3p": 14, "La 4f": 5, "In 5s": 2, "the rest": 7}, "states_at_the_fermi_level_per_eV_per_atom_of_its_element": {"La 5d": 0.78, "La 4f": 0.064, "In 5s": 0.034, "In 5p": 0.21, "Al 3p": 0.2}}, "structure": {"cell": {"a": 7.68, "b": 4.654, "c": 8.784}, "sites": [["La", "4c", 0.0027, 0.25, 0.1914], ["In", "4c", 0.1849, 0.25, 0.5848], ["Al", "4c", 0.2989, 0.25, 0.9087]], "relaxed_in": "r²SCAN", "starting_structure": "a calculated one from the Alexandria database"}, "ground_state": {"method": "r²SCAN", "program": "our DFT code", "energy_above_hull_meV_per_atom": 38, "magnetic_order": "ferromagnetic"}, "notes_on_the_results": {"notes": ["Within 1.5 eV of the Fermi level the density of states, per eV and atom and averaged over about 0.1 eV, is highest (1.18) at the upper end of that range. Within 1.5 eV of the Fermi level it is lowest (0.44) at +0.10 eV.", "The remaining notes are on the crystal's structure and ground state.", "DFT often gives a metal weak moments that the real one lacks, so this one's may not be real."]}, "run_times": {"this_property": ["Our DFT code, r²SCAN single point with density of states (12 atoms, 160 k-points, 1,008-point k-mesh for the density of states, spin-polarised): 58 s on 16 vCPUs (AMD EPYC)."]}}